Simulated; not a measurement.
{"formula": "Cs3Cu2NpBr9", "space_group": "P-3m1", "property": "magnetic ordering temperature, exchange couplings and magnons", "method": {"name": "r²SCAN+U+rVV10 (U = 3 eV on Cu) fit to collinear orders' energies, with a classical Monte Carlo", "program": "The DFT code and UppASD 6.0.2", "known_error": "Our tests had too few crystals with such spins to give its error."}, "notes": ["These values belong to the calculated collinear order, which may well not be the real one, and another order would have others.", "The couplings are from the energies of collinear orders, with the relaxed crystal held. 6 runs were made, in cells of up to 30 atoms. The k-meshes have 18 to 36 points.", "The Curie–Weiss temperature is much rougher than an ordering temperature, and can have the wrong sign where couplings compete.", "With the same couplings, quantum spins S would have mean-field and Curie–Weiss temperatures (S + 1)/S times as large as these classical ones.", "With a U the couplings and magnons may still be too strong. Classical spins order too low, which can hide that in the temperature.", "The remaining notes are on the crystal's structure and ground state.", "A partly filled 5f shell has several states in r²SCAN, and a calculation can end in one that is up to 0.1 eV per atom above the lowest, with another gap and another ranking of the magnetic orders.", "The ground state's moments on neptunium are the spins alone, without the orbital moments that spin–orbit coupling brings. The real moments on neptunium, and their order, may be quite different, or they may vanish.", "r²SCAN puts the filled 5f levels of neptunium too high and the empty ones too low, so the real gap may be much wider than r²SCAN's, as it was by 1.5 to 2 eV in our tests of three dioxides.", "r²SCAN+U+rVV10 can choose the wrong magnetic order, or give one to a crystal that really has none."], "caution": "Some of these results are doubtful; see the notes after them.", "values": {"curie_temperature_K": null}, "structure": {"cell": {"a": 7.728, "c": 9.438}, "sites": [["Cs", "1a", 0, 0, 0], ["Cs", "2d", "1/3", "2/3", 0.3154], ["Cu", "2d", "1/3", "2/3", 0.8957], ["Np", "1b", 0, 0, 0.5], ["Br", "3e", 0.5, 0, 0], ["Br", "6i", 0.1695, 0.8305, 0.6673]], "relaxed_in": "r²SCAN+U+rVV10 (U = 3 eV on Cu)", "starting_structure": "a calculated one from the Alexandria database"}, "ground_state": {"method": "r²SCAN+U+rVV10", "program": "dft", "energy_above_hull_meV_per_atom": 50, "magnetic_order": "ferromagnetic", "kind_of_order_is_decided_in_this_method": false}, "notes_on_the_results": {"notes": ["Because of the f moments of Np, none of the figures below is given as a value.", "They are fitted to E = −Σ J e·e over pairs of unit vectors, so a positive J favours parallel spins. There are 2 couplings, out to 9.4 Å, which take in those of longer bonds. The fit misses the energies by 0.04 meV per spin, where those energies span 1.5 meV per spin. So large a misfit could hide weak couplings that matter, so the results are rough. The spins are Np 3.0 μB, by the orders' net moments. Spin–orbit coupling is left out, and the functional describes the f moments of Np badly, so what follows may be far from the truth. One of the orders lies 1.5 meV per spin below the calculated order.", "The chief couplings in meV, each with the first atom's number of such neighbours: Np–Np −0.32 (6 at 7.73 Å), −0.11 (2 at 9.44 Å).", "All of one atom's couplings add up to: Np −2.15 meV.", "Cooled in UppASD, the model ends in a spiral with a period of about 9.9 Å, 1.7 meV per spin below this order. In that state the Np–Np pairs at 7.73 Å that are parallel in this order have a mean cosine of −0.50, and the Np–Np pairs at 9.44 Å that are parallel in this order have a mean cosine of −1.00.", "In a classical Monte Carlo (UppASD) the cooled state orders at 2.4 K, against 4.6 K in mean field. That state isn't the collinear order that was calculated. The order's stiffness depends on distant couplings, which stand in for all longer ones, so the Monte Carlo's figure is rough. The Curie–Weiss temperature is −8.3 K for these classical spins.", "The remaining notes are on the crystal's structure and ground state.", "The crystal's relaxation moved far from the starting structure.", "The magnetic order is undecided, since the states that were compared may fill their orbitals differently."]}, "run_times": {"this_property": ["r²SCAN+U+rVV10 single point, 6 runs (30 atoms, spin-polarised): from 1.7 min (36 k-points) to 8.9 min (24 k-points) on 16 vCPUs (Intel Xeon), summing to 23 min.", "UppASD, classical Heisenberg Monte Carlo temperature scan with the model's ground state (1 spin and 4 couplings per cell, supercells of some thousands of spins): 33 s on 16 vCPUs (AMD EPYC).", "Together these used 6.2 vCPU-hours."]}}